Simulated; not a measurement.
{"formula": "Ag4Zn2F9", "space_group": "C2/c", "property": "relaxed structure and formation energy", "method": {"name": "r²SCAN", "program": "dft", "known_error": "On oxides and halides in our tests, it missed measured formation enthalpies by 0.07 eV per atom and volumes by 1% on average. Its competing phases and elements may have used any of our builds. Put on one zero, their energies agreed within 0.13 meV per atom in nine of ten, but about one magnetic run in fifty ended in another state."}, "notes": ["The hull is built from a list of measured and predicted phases of these elements, in the same method. Most of those were relaxed by a learned potential and then loosely by DFT, which in a few left the potential's cell as it was.", "In our tests the cohesive energies of 22 transition metals missed by 0.4 eV per atom on average, and a compound carries its elements' errors in proportion.", "The states at the Fermi level are averaged over about 0.1 eV.", "A label such as Ag1 counts that element's sites, in the structure's order.", "The formation energy is relative to fcc Ag, hcp Zn and F₂ molecules.", "Our list of phases has no other structure of this formula, so none was compared.", "Without a U, r²SCAN can turn an insulating oxide or halide with moments into a metal.", "r²SCAN can give a metal moments that are too large, or that the real one lacks, and can choose the wrong order."], "caution": "Some of these results are doubtful; see the notes after them.", "structure": {"cell": {"a": 10.022, "b": 5.727, "c": 14.842, "beta": 94.99}, "sites": [["Ag", "8f", 0.1646, 0.0158, 0.1905], ["Ag", "8f", 0.174, 0.0273, 0.4822], ["Zn", "8f", 0.0045, 0.4898, 0.8499], ["F", "4e", 0, 0.7638, 0.25], ["F", "8f", -0.0016, 0.1935, 0.4055], ["F", "8f", 0.1325, 0.3718, 0.2556], ["F", "8f", 0.1428, 0.3259, 0.5989], ["F", "8f", 0.1618, 0.3605, 0.9221]], "relaxed_in": "r²SCAN", "before_relaxation": {"source": "a calculated one from the Alexandria database", "space_group": "C2/c", "cell": {"a": 10.13, "b": 5.839, "c": 15.465, "beta": 95.7}, "sites": [["Ag", "8f", 0.1623, 0.0176, 0.188], ["Ag", "8f", 0.1789, 0.0297, 0.48], ["Zn", "8f", 0.0057, 0.4872, 0.8483], ["F", "4e", 0, 0.7608, 0.25], ["F", "8f", 0.0035, 0.1967, 0.402], ["F", "8f", 0.136, 0.3715, 0.2536], ["F", "8f", 0.1392, 0.3185, 0.5997], ["F", "8f", 0.1646, 0.3594, 0.9202]]}}, "values": {"formation_energy_eV_per_atom": -1.724, "energy_above_hull_meV_per_atom": 50, "cohesive_energy_eV_per_atom": 3.21, "band_gap_eV": 0.0, "states_at_fermi_level_per_eV_per_atom": 0.5, "unenhanced_sommerfeld_coefficient_mJ_per_K2_per_mol_of_atoms": 1.17, "density_g_per_cm3": 5.74, "volume_Å3_per_atom": 14.14, "magnetic_order": "ferromagnetic", "kind_of_order_is_decided_in_this_method": false, "net_moment_μB_per_formula_unit": 1.0, "dimensions_of_bonding": 3, "is_polar": false, "nearest_neighbours_Å": {"Zn–F": 1.96, "Ag–F": 2.23}, "neighbours": {"Ag1": "6 F at 2.27 to 2.61 Å and 1 Ag at 3.11 Å [AgF₆ octahedron, uneven bonds, angles 72 to 109°]", "Ag2": "6 F (5 at 2.23 to 2.47 and 1 at 2.80 Å) and 2 Ag at 2.99 and 3.11 Å [AgF₆ octahedron, uneven bonds, angles 77 to 105°]", "Zn": "6 F at 1.96 to 2.14 Å [ZnF₆ octahedron, angles 76 to 103°]", "F1 and F3": "2 Zn at 2.07 to 2.14 Å and 2 Ag at 2.27 to 2.42 Å", "F2": "1 Zn at 2.00 Å and 3 Ag (1 at 2.23, 1 at 2.31 and 1 at 2.80 Å)", "F4 and F5": "1 Zn at 1.96 to 1.97 Å and 3 Ag at 2.29 to 2.61 Å"}, "shortest_distances_of_other_pairs_Å": {"Zn–Zn": 2.96, "Ag–Zn": 3.33}, "lowest_mixture_of_other_formulas": [{"formula": "AgZnF3", "space_group": "R-3c", "share_of_atoms": 0.667, "formation_energy_eV_per_atom": -2.028, "structure_is_by_analogy": true}, {"formula": "Ag3F4", "space_group": "I-42d", "share_of_atoms": 0.233, "formation_energy_eV_per_atom": -1.241, "structure_is_by_analogy": true}, {"formula": "AgF2", "space_group": "Pbca", "share_of_atoms": 0.1, "formation_energy_eV_per_atom": -1.328, "structure_is_from": "the Materials Project"}], "energy_above_that_mixture_meV_per_atom": 50}, "notes_on_the_results": {"notes": ["DFT reaches this structure both by itself and after a learned potential has taken the relaxation's first steps. No distortion of lower symmetry was looked for, except any that an order of spins or orbitals brings, so the crystal may be unstable against one.", "Through its 6 F, Ag1 shares a face with 1 Ag, edges with 3 Zn, and corners with 6 Ag (Ag–F–Ag 107 to 128°) and 3 Zn. Through its 6 F, Ag2 shares a face with 1 Ag, edges with 3 Ag, and corners with 3 Ag (Ag–F–Ag 118 to 128°) and 6 Zn. Through its 6 F, Zn shares a face with 1 Zn, edges with 3 Ag, and corners with 9 Ag.", "The magnetic order is undecided, since the lowest states are too close to rank with confidence.", "Its Fermi level lies about 0.1 eV below a gap of about 1.6 eV, with 2 holes between them for every 30 atoms."]}, "run_times": {"relaxation_and_ground_state": ["The learned potential PET-MAD, first guess at the structure, which DFT may not use (30 atoms): 15 s on 4 vCPUs (AMD EPYC).", "r²SCAN single point, 58 runs: from 12 s (30 atoms, 24 k-points, spin-polarised) to 3.9 min (30 atoms, 225 k-points, spin-polarised) on 16 vCPUs (AMD EPYC), summing to 45 min.", "r²SCAN relaxation, 2 runs (30 atoms, spin-polarised): 31 s (36 k-points, 6 steps) and 81 s (120 k-points, 9 steps) on 16 vCPUs (AMD EPYC).", "r²SCAN single point with band energies, 2 runs (30 atoms, 225 k-points, spin-polarised): 63 s (bands at 12 k-points) and 92 s (bands at 164 k-points) on 16 vCPUs (AMD EPYC).", "Together these used 13 vCPU-hours."]}}